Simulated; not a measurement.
{"formula": "AgCd3Br8", "space_group": "C2/m", "property": "band gap", "method": {"name": "HSE06, without phonons or spin–orbit coupling", "program": "dft", "known_error": "We have no test on such magnets, and in our tests on 44 magnetic insulators of 3d metals HSE06 missed the measured gap by 0.7 eV on average."}, "notes": ["Whether the gap is direct is judged in the zone of the magnetic cell, which is twice as large as the crystal's primitive cell and folds its bands.", "The remaining notes are on the crystal's structure and ground state.", "Without a U, r²SCAN+rVV10 can turn an insulating oxide or halide with moments into a metal.", "r²SCAN+rVV10 can give a metal moments that are too large, or that the real one lacks, and can choose the wrong order."], "caution": "The crystal's structure or ground state is in some doubt; see the notes after the results.", "structure": {"cell": {"a": 13.58, "b": 8.035, "c": 7.833, "beta": 127.47}, "sites": [["Ag", "2a", 0, 0, 0], ["Cd", "2b", 0, 0.5, 0], ["Cd", "4e", 0.25, 0.25, 0], ["Br", "4i", 0.2412, 0, 0.2464], ["Br", "4i", 0.2431, 0, 0.7482], ["Br", "8j", -0.0028, 0.2556, 0.7467]], "relaxed_in": "r²SCAN+rVV10", "starting_structure": "a calculated one from the Alexandria database"}, "values": {"band_gap_eV": 0.58, "gap_type": "direct", "least_direct_gap_eV": 0.58, "sizes_of_the_largest_moments_within_atomic_spheres_μB": {"Ag": 0.32, "Br": 0.15}}, "ground_state": {"method": "r²SCAN+rVV10", "program": "dft", "energy_above_hull_meV_per_atom": 18, "band_gap_eV": 0.0, "magnetic_order": "antiferromagnetic", "kind_of_order_is_decided_in_this_method": false}, "notes_on_the_results": {"notes": ["The structure was relaxed as a metal's, since r²SCAN+rVV10 leaves it no gap.", "The remaining notes are on the crystal's structure and ground state.", "The magnetic order is undecided, since the lowest states are too close to rank with confidence.", "The ground state's Fermi level lies about 0.3 eV below a gap of about 2.6 eV, with 2 holes between them for every 24 atoms."]}, "run_times": {"this_property": ["HSE06 single point with band energies, 2 runs (24 atoms, 18 k-points, spin-polarised): 44 s (bands at 8 k-points) and 87 s (bands at 7 k-points) on 32 vCPUs.", "PBEsol+U single point (24 atoms, 4 k-points, spin-polarised): 18 s on 4 vCPUs (Intel Xeon).", "HSE06 single point (24 atoms, 18 k-points, spin-polarised): 46 s on 32 vCPUs (Intel Xeon).", "Together these used 96 vCPU-minutes."]}}